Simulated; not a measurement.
{"formula": "MgTi5Ga3", "space_group": "P6_3/mcm", "property": "magnetic moments under pressure", "method": {"name": "r²SCAN, from cells of slightly less and more volume with the shape and atoms relaxed, at 0 K", "program": "dft", "known_error": "In our tests of r²SCAN on three strongly magnetic metals, the net moment's fall with pressure was within 12% of the measured one in two of them, but three times too small in YFe₂, and in 29 crystals whose d ln m/d ln V was 1 or more, another meta-GGA found no magnetic order in half, and typically differed by a factor of two in the rest."}, "caution": "The crystal's structure or ground state is in some doubt; see the notes after the results.", "values": {"log_moment_slope_with_log_volume": 7.04, "hydrostatic_bulk_modulus_GPa": 115}, "structure": {"cell": {"a": 7.843, "c": 5.477}, "sites": [["Mg", "2b", 0, 0, 0], ["Ti", "4d", "1/3", "2/3", 0], ["Ti", "6g", 0.3285, 0, 0.25], ["Ga", "6g", 0.6561, 0, 0.25]], "relaxed_in": "r²SCAN", "starting_structure": "a calculated one from the Alexandria database"}, "ground_state": {"method": "r²SCAN", "program": "dft", "energy_above_hull_meV_per_atom": 46, "magnetic_order": "antiferromagnetic", "kind_of_order_is_decided_in_this_method": false}, "notes_on_the_results": {"notes": ["With 2% less and more volume (steps of 0.02 in ln V), and the shape and atoms relaxed, in the same magnetic order, the pressure changes by +2.39 and −2.19 GPa, which is a bulk modulus of 115 GPa. Each 1% of volume changes a by 0.32% and c by 0.37%.", "The integral of the spin density's size, which is 0.12 μB per atom, changes by −12.99% when squeezed and by +15.18% when stretched, so d ln m/d ln V is 7.04.", "The remaining notes are on the crystal's structure and ground state.", "The magnetic order is undecided, since the lowest states are too close to rank with confidence. DFT often gives a metal weak moments that the real one lacks, so this one's may not be real."]}, "run_times": {"this_property": ["r²SCAN relaxation in a fixed cell, 5 runs (18 atoms, 441 k-points, spin-polarised): from 43 s (1 step) to 1.8 min (3 steps) on 16 vCPUs (Intel Xeon), summing to 6.5 min."]}}